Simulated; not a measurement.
{"formula": "Sr4SbNTe", "space_group": "Cmcm", "property": "orbital make-up of the electronic states", "method": {"name": "r²SCAN+rVV10, with Löwdin's projections of the states", "program": "our DFT code", "known_error": "In our tests on 61 crystals, our DFT code and VASP agreed within 0.05 eV on a centre and 1 point on a share nine times in ten, but another choice of orbitals often changes a share by 10 to 60% of itself, and typically moves a centre by 0.1 eV, or by 0.3 for an early metal's d and 0.7 for a metal's p."}, "notes": ["Our DFT code projects the states on free atoms' orbitals, made orthogonal by Löwdin's method, and our own script averages over energy, so counts and shares are approximate.", "A shell's centre is the mean energy of the middle 80% of its filled states, over all its element's atoms, and its marks are the means around their 10% and 90% points. Its count includes its share of the bonds, so a formally empty shell has one too.", "What a shell has below the lowest energy that is counted, as in the 2s bands of N, O and F, is left out, so its count can be short.", "Energies are from the valence-band top, and states are counted down to −12 eV, or −17 for Sb 5s and Te 5s. A shell may have gaps between its marks, so its centre is a mean and needn't be a level. Weight in a distant band can pull a mark far out, and the centre too.", "The shares of the highest filled and the lowest empty state are means over any states that are degenerate with them. Those within 0.3 eV can differ, since a flatter band nearby can outweigh that state.", "The rest of the states lies in shells that aren't named, such as most elements' outer s, or in no orbital, as between the atoms. Most metals' empty p shells aren't projected on, so their neighbours' counts and shares take in part of that weight.", "The empty d shell of Sr is projected on for the shares, and not for the counts.", "The d shell of Sr is wide enough to take in part of the neighbours' states, so its weight in the filled states can be too high.", "These states are calculated without spin–orbit coupling, which would split Sb 5p and Te 5p.", "The remaining notes are on the crystal's structure and ground state.", "Without spin–orbit coupling, a narrow gap in r²SCAN+rVV10 of a compound of Sb, Te, Hg or Tl can be too wide as well as too narrow."], "structure": {"cell": {"a": 7.178, "b": 16.815, "c": 7.179}, "sites": [["Sr", "4c", 0, 0.0883, 0.25], ["Sr", "4c", 0, 0.4061, 0.25], ["Sr", "8d", 0.25, 0.25, 0], ["Sb", "4c", 0, 0.89, 0.25], ["N", "4c", 0, 0.253, 0.25], ["Te", "4c", 0, 0.6083, 0.25]], "relaxed_in": "r²SCAN+rVV10", "starting_structure": "a calculated one from the Alexandria database"}, "values": {"filled_shells": {"Sb 5s": {"electrons_per_atom": 1.8, "centre_eV": -8.33, "lower_mark_eV": -8.5, "upper_mark_eV": -8.2}, "Sb 5p": {"electrons_per_atom": 5.0, "centre_eV": -1.43, "lower_mark_eV": -2.2, "upper_mark_eV": -0.9}, "N 2p": {"electrons_per_atom": 4.9, "centre_eV": -1.24, "lower_mark_eV": -2.0, "upper_mark_eV": -0.5}, "Te 5s": {"electrons_per_atom": 1.8, "centre_eV": -11.42, "lower_mark_eV": -11.5, "upper_mark_eV": -11.4}, "Te 5p": {"electrons_per_atom": 5.3, "centre_eV": -3.13, "lower_mark_eV": -3.6, "upper_mark_eV": -2.2}}, "shares_within_0.3_eV_of_the_valence_band_top_percent": {"N 2p": 72, "Sr 4d": 12, "Sb 5p": 8, "Te 5p": 2, "the rest": 5}, "shares_within_0.3_eV_of_the_conduction_band_bottom_percent": {"Sr 4d": 89, "Sb 5p": 3, "Te 5p": 1, "the rest": 7}, "shares_of_the_highest_filled_state_percent": {"N 2p": 73, "Sb 5p": 15, "Sr 4d": 4, "Te 5p": 3, "the rest": 5}, "shares_of_the_lowest_empty_state_percent": {"Sr 4d": 94, "the rest": 6}}, "ground_state": {"method": "r²SCAN+rVV10", "program": "our DFT code", "energy_above_hull_meV_per_atom": 26, "magnetic_order": "none"}, "run_times": {"this_property": ["Our DFT code, r²SCAN+rVV10 single point with density of states, 2 runs (14 atoms, 100 k-points, 648-point k-mesh for the density of states): 43 to 46 s each on 16 vCPUs (AMD EPYC).", "Of these, the runs added for the analysis of the shells (methods run: r²SCAN+rVV10) used 11 vCPU-minutes.", "Of these, the runs added for the analysis of the band edges (methods run: r²SCAN+rVV10) used 12 vCPU-minutes.", "A calculation may also rest on runs that weren't added for it."]}}